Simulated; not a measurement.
{"formula": "HgBeS2", "space_group": "Pna2_1", "property": "doping limits", "method": {"name": "r²SCAN supercells of the charged native defects, at one k-point, corrected for their size, and set against HSE06's band edges", "program": "VASP 6.6.1, with our DFT code for the band edges and the permittivity, and pydefect 0.10.1 for the correction", "known_error": "Where two crystals' limits differed by 0.75 eV or more, the one with the lower value had reached the higher measured carrier density in 26 of 26 p-type pairs, mostly against three oxides, and 36 of 47 n-type ones, and in wide gaps the limits can be too hopeful by 0.7 eV or more."}, "notes": ["The limits are from vacancies of Hg, Be and S; interstitial Hg, Be and S; the antisites S on Hg, S on Be, Hg on S and Be on S. Net charges are in brackets, with any spin. With its electrons paired, each is taken at its usual charges, or, if it has none, at growing charges of both signs, up to one that is too great for it, and beyond 4 only as far as its ions' full charges lead. Unpaired electrons are tried where one of those states has a level for them. A listed state needn't be the defect's stable one anywhere in the gap, and at a high charge may include carriers that the host traps beside it. The supercell has 64 atoms, and its images lie 11.8 Å apart. There, at one mean-value k-point, away from Γ, VASP relaxed 78 defect structures with PBEsol, and then, with r²SCAN, each defect's best at each charge that it held. A relaxation stops, often at its first step in the second functional, once it is predicted to gain under 4 meV more in the first or 8 meV in the second, and that gain is counted. One that runs out of steps may have up to 50 meV left. The size correction (after Kumagai and Oba) uses a static permittivity of 12.7 to 13.5 by axis.", "A limit is the Fermi level at which the first of these native defects costs nothing, and says nothing of whether a dopant dissolves or is shallow.", "The remaining notes are on the crystal's structure and ground state.", "The gap in r²SCAN is typically 20 to 30% too narrow, by our tests."], "values": {"host_band_gap_eV": 2.58, "p_type_limit_above_valence_band_eV": 0.11, "n_type_limit_below_conduction_band_eV": 0.5, "growth_for_these_limits": "the best for each doping"}, "structure": {"cell": {"a": 6.446, "b": 7.65, "c": 6.249}, "sites": [["Hg", "4a", 0.0867, 0.1249, 0], ["Be", "4a", 0.0701, 0.6254, 0.0065], ["S", "4a", 0.0507, 0.5936, 0.6683], ["S", "4a", 0.1122, 0.1553, 0.5956]], "relaxed_in": "r²SCAN", "starting_structure": "a calculated one from the Alexandria database"}, "ground_state": {"method": "r²SCAN", "program": "our DFT code", "energy_above_hull_meV_per_atom": 44, "magnetic_order": "none"}, "notes_on_the_results": {"notes": ["Aligned by the mean electrostatic potential, HSE06's valence-band top lies 0.40 eV below r²SCAN's, and its conduction-band bottom 0.19 eV above r²SCAN's, whose gap is 1.99 eV with the supercell's settings. These values leave out spin–orbit coupling, which hardly changes the ground state's gap. The chemical potentials are bounded by the crystal's competing phases, calculated in our DFT code with r²SCAN at 0 K. Any lower form of its own formula is ignored. These energies put the crystal 44 meV per atom above its competing phases of other formulas, so it is taken as level with them, which narrows the chemical potentials' range or fixes them.", "p-type limit: 0.11 eV, counted from the valence-band top into the gap. With the Fermi level there, the S vacancy (2+) costs nothing. The mean of this limit and that from DD-RSH-CAM's edge is too near zero to tell whether p-type doping is hindered. This is with chemical potentials, counted from the elements at 0 K, of −0.48 eV for Hg, −2.44 eV for Be and 0.00 eV for S, in equilibrium with elemental S, solid BeS from the Materials Project and solid HgS from the Materials Project.", "In that growth, with the Fermi level at the valence-band top, the formation energies, in the order in which the donors would pin it, are −0.21 eV for the S vacancy (2+), −0.03 eV for interstitial Be (2+), 0.07 eV for Hg on S (2+), 0.08 eV for interstitial Hg (2+), 0.56 eV for S on Be (3+, spin 1/2), 0.76 eV for S on Be (4+), 0.79 eV for Be on S (4+), 0.69 eV for S on Be (2+), 0.81 eV for S on Hg (2+), 2.28 eV for Be on S (3+, spin 1/2), 2.12 eV for Be on S (2+), 1.28 eV for S on Hg (+, spin 1/2), 1.32 eV for S on Be (+, spin 1/2), 1.38 eV for the S vacancy (+, spin 1/2), 1.91 eV for interstitial Be (+, spin 1/2), 1.98 eV for Hg on S (+, spin 1/2), 2.04 eV for interstitial Hg (+, spin 1/2) and 3.75 eV for Be on S (+, spin 1/2). Where a defect costs more at a greater charge, by these energies it never takes that charge with the Fermi level in the gap. Around the S vacancy (2+), its 2 nearest Be (at first 2.13 Å away) move about 0.6 Å outwards, and its 2 nearest Hg (at first 2.56 Å away) move about 0.55 Å outwards.", "n-type limit: 0.50 eV, counted from the conduction-band bottom into the gap. With the Fermi level there, the Hg vacancy (2−) costs nothing. This is with chemical potentials, counted from the elements at 0 K, of 0.00 eV for Hg, −1.96 eV for Be and −0.48 eV for S, in equilibrium with elemental Hg, solid BeS from the Materials Project and solid HgS from the Materials Project.", "In that growth, with the Fermi level at the conduction-band bottom, the formation energies, in the order in which the acceptors would pin it, are −0.99 eV for the Hg vacancy (2−), −0.85 eV for the Be vacancy (2−), 1.20 eV for the S vacancy (2−), 3.51 eV for Hg on S (4−), 3.56 eV for S on Be (4−), 1.86 eV for S on Be (2−), 4.68 eV for Hg on S (5−, spin 1/2), 3.24 eV for Hg on S (3−, spin 1/2), 1.21 eV for the Be vacancy (−, spin 1/2), 2.63 eV for interstitial S (2−), 2.74 eV for Hg on S (2−), 1.38 eV for the S vacancy (−, spin 1/2), 3.52 eV for Be on S (2−), 2.52 eV for S on Be (−, spin 1/2), 2.99 eV for interstitial S (−, spin 1/2), 3.16 eV for Hg on S (−, spin 1/2) and 4.23 eV for Be on S (−, spin 1/2). Where a defect costs more at a greater charge, by these energies it never takes that charge with the Fermi level in the gap. Around the Hg vacancy (2−), its 4 nearest S (at first 2.54 to 2.57 Å away) move about 0.1 Å inwards.", "HSE06 often falls short in a gap this wide. DD-RSH-CAM, a hybrid whose exact exchange follows the crystal's screening in r²SCAN, puts the band edges 2.9 eV apart, by our DFT code and without spin–orbit coupling. With its edges in place of HSE06's, the same defects would give a p-type limit of 0.28 eV and an n-type limit of 0.69 eV. In our tests on four oxides and nitrides, published n-type limits lay within about 0.2 eV of DD-RSH-CAM's, and three p-type ones between the two hybrids'.", "S on Hg (4+), S on Hg (3+), Hg on S (4+), Hg on S (3+) and the Hg vacancy (−) are left out, since each doesn't hold that charge here, and takes electrons from the valence band or from distant atoms. S on Be (3−), Be on S (4−) and Be on S (3−) are left out, since each doesn't hold that charge here, and gives electrons to the conduction band or to distant atoms. Whether a defect holds a charge was tested only in PBEsol or r²SCAN, so a state that is left out might be held with the Fermi level between r²SCAN's band edge and HSE06's. The p-type limit lies beyond r²SCAN's own band edge, so such a state could pin the Fermi level sooner. A hole or an electron in a wide orbital that is made of a band's own states is taken to move with that band's edge from r²SCAN to HSE06. The formation energies above include that change, which is 0.40 eV for the Be vacancy (−, spin 1/2) and 0.19 eV for Hg on S (5−, spin 1/2)."]}, "run_times": {"this_property": ["Our DFT code, r²SCAN single point (16 atoms, 36 k-points): 13 s on 4 vCPUs (AMD EPYC).", "Our DFT code, HSE06 single point (16 atoms, 36 k-points): 59 s on 16 vCPUs (AMD EPYC).", "Our DFT code, r²SCAN single point with band energies (16 atoms, 64 k-points, bands at 4 k-points): 16 s on 4 vCPUs (AMD EPYC).", "Our DFT code, r²SCAN DFPT Γ-point phonons, permittivity and Born charges with their ground state (16 atoms, 54 k-points, further k-points of its own for the field's response): 54 s on 16 vCPUs (AMD EPYC).", "pydefect, finite-size charge corrections, 113 runs: 1 to 3 s each on 4 vCPUs, summing to 4.0 min.", "Our DFT code, r²SCAN DFPT permittivity and Born charges with their ground state (16 atoms, 54 k-points, further k-points of its own for the field's response): 35 s on 16 vCPUs (AMD EPYC).", "Our DFT code, RPA@r²SCAN dielectric matrix at one q-point with its ground state (16 atoms, 2 k-points, 1,285 empty bands, 150 eV screening cutoff): 27 s on 16 vCPUs (AMD EPYC).", "Our DFT code, DD-RSH-CAM single point (16 atoms, 36 k-points): 72 s on 16 vCPUs (AMD EPYC).", "Its runs, timed or not, include those on the perfect crystal, and any on an element, but not those behind its hull of competing phases."]}}